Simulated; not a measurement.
{"formula": "Sc3MgN", "space_group": "C2/m", "property": "orbital make-up of the electronic states", "method": {"name": "r²SCAN, with Löwdin's projections of the states", "program": "our DFT code", "known_error": "In our tests on 61 crystals, our DFT code and VASP agreed within 0.05 eV on a centre and 1 point on a share nine times in ten, but another choice of orbitals often changes a share by 10 to 60% of itself, and typically moves a centre by 0.1 eV, or by 0.3 for an early metal's d and 0.7 for a metal's p."}, "notes": ["Our DFT code projects the states on free atoms' orbitals, made orthogonal by Löwdin's method, and our own script averages over energy, so counts and shares are approximate.", "A shell's centre is the mean energy of the middle 80% of its filled states, over all its element's atoms, and its marks are the means around their 10% and 90% points. Its count includes its share of the bonds, so a formally empty shell has one too.", "What a shell has below the lowest energy that is counted, as in the 2s bands of N, O and F, is left out, so its count can be short.", "Energies are from the Fermi level, and states are counted down to −12 eV. A shell may have gaps between its marks, so its centre is a mean and needn't be a level. Weight in a distant band can pull a mark far out, and the centre too.", "Densities of states are of both spins, and are converged to about 5%, except beside narrow peaks and in dips. Those at the Fermi level are averaged over about 0.1 eV, so beside a steep edge they take in its tail.", "The rest of the states lies in shells that aren't named, such as most elements' outer s, or in no orbital, as between the atoms. Most metals' empty p shells aren't projected on, so their neighbours' counts and shares take in part of that weight.", "The d shell of Sc is wide enough to take in part of the neighbours' states, so its weight in the filled states and at the Fermi level can be too high."], "caution": "The crystal's structure or ground state is in some doubt; see the notes after the results.", "structure": {"cell": {"a": 10.501, "b": 4.507, "c": 8.861, "beta": 114.82}, "sites": [["Sc", "4i", 0.1082, 0, 0.1742], ["Sc", "4i", 0.1305, 0, 0.6918], ["Sc", "4i", 0.36, 0, 0.0621], ["Mg", "4i", 0.3723, 0, 0.5557], ["N", "4i", 0.1216, 0, 0.9289]], "relaxed_in": "r²SCAN", "starting_structure": "a calculated one from the Alexandria database"}, "values": {"filled_shells": {"Sc 3d": {"electrons_per_atom": 1.8, "centre_eV": -1.55, "lower_mark_eV": -4.5, "upper_mark_eV": -0.2}, "N 2p": {"electrons_per_atom": 4.2, "centre_eV": -4.27, "lower_mark_eV": -5.1, "upper_mark_eV": -3.2}}, "states_at_the_fermi_level_per_eV_per_atom": 0.53, "mean_states_per_eV_per_atom_in_ranges_from_the_fermi_level": {"−1.5 to 0 eV": 0.67, "−0.3 to 0 eV": 0.78, "0 to 0.3 eV": 0.69, "0 to 1.5 eV": 0.77}, "shares_at_the_fermi_level_percent": {"Sc 3d": 82, "N 2p": 2, "the rest": 17}, "states_at_the_fermi_level_per_eV_per_atom_of_its_element": {"Sc 3d": 0.72, "N 2p": 0.041}}, "ground_state": {"method": "r²SCAN", "program": "our DFT code", "energy_above_hull_meV_per_atom": 73, "magnetic_order": "ferromagnetic", "kind_of_order_is_decided_in_this_method": false}, "notes_on_the_results": {"notes": ["Within 1.5 eV of the Fermi level the density of states, per eV and atom and averaged over about 0.1 eV, is highest (0.92) at the upper end of that range. Within 1.5 eV of the Fermi level it is lowest (0.36) at the lower end of that range.", "The remaining notes are on the crystal's structure and ground state.", "The crystal lies 73 meV per atom above another structure of this formula, one from Alexandria in space group Pm-3m.", "The magnetic order is undecided, since the lowest states are too close to rank with confidence. DFT often gives a metal weak moments that the real one lacks, so this one's may not be real."]}, "run_times": {"this_property": ["Our DFT code, r²SCAN single point with density of states (10 atoms, 9×9×9 k-mesh, 17×17×17 k-mesh for the density of states, spin-polarised): 3.4 min on 16 vCPUs (Intel Xeon)."]}}